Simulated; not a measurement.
{"formula": "Cs2SiAs2", "space_group": "Ibam", "property": "effective masses", "method": {"name": "r²SCAN+rVV10 without spin–orbit coupling or phonons, as the bare bands' conductivity masses, averaged over each edge's carriers at 300 K", "program": "The DFT code and BoltzTraP2 26.3.1", "known_error": "In our tests against HSE06 with spin–orbit coupling, r²SCAN's mean masses were 8% off for the electrons of 12 semiconductors and 13% off for the holes of nine, which were mostly too light."}, "notes": ["A carrier's mass is the harmonic mean over directions.", "The distance to the next band is the least at one k-point, among the states within 0.1 eV of the edge.", "Coordinates of k are in the reciprocal axes of the conventional cell.", "The remaining notes are on the crystal's structure and ground state.", "The gap in r²SCAN+rVV10 is typically 20 to 30% too narrow, by our tests."], "values": {"electron_mass_mₑ": 0.85, "electron_masses_by_direction_mₑ": {"along c": 0.59, "along a": 1.1, "along b": 1.1}, "electron_density_of_states_mass_mₑ": 2.5, "effective_density_of_conduction_states_at_300_K_per_cm3": 9.9e+19, "conduction_bottom_at": "near k = (0.33, 0, 0.4)", "distance_to_the_next_conduction_band_eV": 0.0, "hole_mass_mₑ": 0.81, "hole_masses_by_direction_mₑ": {"along c": 0.43, "along b": 1.3, "along a": 1.6}, "hole_density_of_states_mass_mₑ": 0.9, "effective_density_of_valence_states_at_300_K_per_cm3": 2.2e+19, "valence_top_at": "zone-boundary point k = (0, 1, 0)", "distance_to_the_next_valence_band_eV": 0.69}, "structure": {"cell": {"a": 7.541, "b": 14.45, "c": 6.416}, "sites": [["Cs", "8j", 0.163, 0.3531, 0], ["Si", "4a", 0, 0, 0.25], ["As", "8j", 0.1563, 0.0911, 0]], "relaxed_in": "r²SCAN+rVV10", "starting_structure": "a measured one from the Crystallography Open Database"}, "ground_state": {"method": "r²SCAN+rVV10", "program": "dft", "energy_above_hull_meV_per_atom": 0, "magnetic_order": "none"}, "run_times": {"this_property": ["r²SCAN+rVV10 single point with band energies, 2 runs (10 atoms, 32 k-points): 12 s (bands at 32 k-points) and 26 s (bands at 1 k-point) on 4 vCPUs.", "r²SCAN+rVV10 single point with band energies, 5 runs (10 atoms, 32 k-points): from 22 s (bands at 210 k-points) to 34 s (bands at 320 k-points) on 16 vCPUs, summing to 2.2 min.", "BoltzTraP2, band interpolation and Boltzmann transport (10 atoms, 3 bands, 723 irreducible k-points): 19 s on 4 vCPUs (AMD EPYC).", "Together these used 39 vCPU-minutes."]}}